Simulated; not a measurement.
{"formula": "CuAlO2", "space_group": "R-3m", "property": "point defect", "of": {"defect": "Mn on Cu's site"}, "method": {"name": "DD-RSH-CAM supercell at one k-point, with the atoms held where r²SCAN left them after a search in PBEsol, and corrected for its size", "program": "VASP 6.6.1, with our DFT code for the band gap and the permittivities, and pydefect 0.10.1 for the correction", "known_error": "Only four levels of V to Ni in semiconductors were checked, which were 0.5 eV from measured ones on average and up to 1.2."}, "notes": ["Charges from +4 to −2 were calculated, in a supercell of 80 atoms whose images lie 9.9 Å apart. There, at one mean-value k-point, away from Γ, VASP relaxed 30 defect structures with PBEsol, and then, with r²SCAN, the best at each charge that the defect held. A relaxation stops, often at its first step in the second functional, once it is predicted to gain under 4 meV more in the first or 8 meV in the second, and that gain is counted. One that runs out of steps may have up to 50 meV left. The size correction (after Kumagai and Oba) uses a static permittivity of 6.7 to 10.2 by axis.", "Where Mn has a partly filled d or f shell, its levels are less sure, since its structures and spins are r²SCAN's, and a hybrid too can misplace such a shell.", "Only the nearest neighbours are listed, so longer bonds may be left out.", "The remaining notes are on the crystal's structure and ground state.", "r²SCAN puts Cu's and Ag's filled d levels too high, so such a compound's gap is typically 0.8 to 1.5 eV too narrow, and can close."], "caution": "Some of these results are doubtful; see the notes after them.", "structure": {"cell": {"a": 2.845, "c": 16.943}, "sites": [["Cu", "3a", 0, 0, 0], ["Al", "3b", 0, 0, 0.5], ["O", "6c", 0, 0, 0.1098]], "relaxed_in": "r²SCAN", "starting_structure": "a calculated one from the Materials Project"}, "values": {"host_band_gap_eV": 4.34, "stable_charges": [1, 0], "transition_levels": [{"charges": "+1/0", "above_valence_band_eV": 2.77, "below_conduction_band_eV": 1.56}]}, "ground_state": {"method": "r²SCAN", "program": "our DFT code", "energy_above_hull_meV_per_atom": 0, "magnetic_order": "none"}, "notes_on_the_results": {"notes": ["VASP then ran DD-RSH-CAM on three of the defect's structures and on the perfect cell, with the atoms held. Those are the states that were stable in r²SCAN or might become so, and the hybrid hasn't tested any other charge. The valence-band top is the perfect cell's highest level, moved by r²SCAN's step from its k-point to the true top, and the gap of 4.3 eV is DD-RSH-CAM's by our DFT code. DD-RSH-CAM's share of exact exchange falls from 100% at short range to 19% at long range, which is the inverse of the crystal's electronic permittivity, and is half way between at 0.3 Å. In our tests DD-RSH-CAM gives Cu₂O its measured gap, but makes those of CuCl, CuBr and CuI 0.5 to 0.8 eV too wide.", "As the Fermi level rises through the gap, the defect's charge goes from +1 to 0. (+1/0) lies 2.77 eV above the valence-band top and 1.56 eV below the conduction-band bottom. No negative state was found to be stable in the gap (though the crossing (0/−1) lies only 0.14 eV inside the conduction band).", "Counting from the valence-band top, the study from r²SCAN's energies, in HSE06's gap of 3.5 eV, has (+1/0) at 1.99 eV; (0/−1) at 3.23 eV. That puts (+1/0) 1.49 eV and (0/−1) 0.25 eV below HSE06's conduction-band bottom.", "At a charge of +1, with five unpaired electrons and 86% of the atoms' spin on one Mn, it has 2 O at 1.89 Å, where Cu had 2 O at 1.86 Å. At a charge of 0, with four unpaired electrons and 92% of the atoms' spin on one Mn, it has 2 O at 1.89 Å, where Cu had 2 O at 1.86 Å.", "At a charge of −1, DD-RSH-CAM leaves a force of 0.8 eV/Å, net of any in the perfect cell, on an atom of a localised state that misses being stable by 0.14 eV, so that state might gain up to some tenths of an eV by relaxing."]}, "run_times": {"this_property": ["Our DFT code, r²SCAN DFPT permittivity and Born charges with their ground state (4 atoms, 400 k-points, further k-points of its own for the field's response): 10 s on 4 vCPUs (Intel Xeon).", "Our DFT code, RPA@r²SCAN dielectric matrix at one q-point with its ground state (4 atoms, 16 k-points, 355 empty bands, 150 eV screening cutoff): 3 s on 4 vCPUs (AMD EPYC).", "Our DFT code, DD-RSH-CAM single point (4 atoms, 256 k-points): 6 s on 16 vCPUs (AMD EPYC).", "Our DFT code, DD-RSH-CAM's screened stand-in single point with band energies (4 atoms, 256 k-points, bands at 5 k-points): 29 s on 16 vCPUs (AMD EPYC).", "Our DFT code, r²SCAN single point (4 atoms, 256 k-points): 4 s on 4 vCPUs (Intel Xeon).", "Our DFT code, HSE06 single point with band energies (4 atoms, 256 k-points, bands at 5 k-points): 23 s on 16 vCPUs (AMD EPYC).", "Our DFT code, r²SCAN single point with band energies (4 atoms, 500 k-points, bands at 4 k-points): 5 s on 4 vCPUs (AMD EPYC).", "Our DFT code, r²SCAN DFPT Γ-point phonons, permittivity and Born charges with their ground state (4 atoms, 400 k-points, further k-points of its own for the field's response): 13 s on 4 vCPUs (AMD EPYC).", "pydefect, finite-size charge corrections, 32 runs: 2 to 4 s each on 4 vCPUs, summing to 69 s.", "Its runs, timed or not, include those on the perfect crystal, and the semilocal search for the defect's structures."]}}